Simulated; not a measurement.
{"formula": "La2InSn", "space_group": "Amm2", "property": "Bader charges", "method": {"name": "r²SCAN, with Bader's analysis of the density", "program": "our DFT code", "known_error": "In our tests on over 100 crystals, our DFT code's and VASP's mean charges of an element differed by 0.01 e in the median, and by about 0.3 e at most, in perchlorates, where our DFT code's match a calculation with all the electrons."}, "notes": ["A Bader charge is not an oxidation state: in a salt it's usually smaller, and in an alloy it also counts how the atoms share the space.", "Our own script averages the atoms' charges, and gives any maximum of the density on a bond between two like atoms of a non-metal or metalloid to those atoms.", "Electrons between the atoms, as in an electride, count as an atom's unless the density has a maximum there.", "The values leave out spin–orbit coupling.", "The remaining notes are on the crystal's structure and ground state.", "r²SCAN can give a metal moments that are too large, or that the real one lacks, and can choose the wrong order."], "values": {"mean_charges_e": {"La": 1.32, "In": -1.17, "Sn": -1.46}, "mean_basin_volumes_Å3": {"La": 27.6, "In": 36.3, "Sn": 39.2}}, "structure": {"cell": {"a": 4.515, "b": 4.8, "c": 12.073}, "sites": [["La", "2a", 0, 0, 0], ["La", "2b", 0.5, 0, 0.279], ["In", "2a", 0, 0, 0.7191], ["Sn", "2b", 0.5, 0, 0.561]], "relaxed_in": "r²SCAN", "starting_structure": "a calculated one from the Alexandria database"}, "ground_state": {"method": "r²SCAN", "program": "our DFT code", "energy_above_hull_meV_per_atom": 9, "magnetic_order": "ferromagnetic", "kind_of_order_is_decided_in_this_method": false}, "run_times": {"this_property": ["Our DFT code, r²SCAN single point with Bader charges (4 atoms, 1,600 k-points, spin-polarised): 62 s on 16 vCPUs (AMD EPYC)."]}}